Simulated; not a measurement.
{"formula": "CeNiSb2", "space_group": "P2_1/m", "property": "magnetic ground state among collinear orders", "method": {"name": "r²SCAN", "program": "dft", "known_error": "On compounds of Ce, Yb and the actinides in our tests, it told rightly whether a magnet has a net moment or is an antiferromagnet in 29 of 41, and gave moments to 30 of 43 that have no magnetic order."}, "notes": ["The moments are spins alone, and a site's is that within a sphere whose radius is about 0.4 of its atom's shortest bond.", "The values with spin–orbit coupling rest on a further run, with no atom moved and the spins started along c. All the others leave it out. A small change in Ce's spin doesn't show that the coupling matters little.", "The polarisation is averaged over about 0.1 eV.", "r²SCAN leaves the 4f electron of trivalent Ce at the Fermi level, which can make an insulator a metal. A partly filled 4f shell has several states in r²SCAN, and a calculation can end in one that is up to 0.1 eV per atom above the lowest.", "r²SCAN can give a metal moments that are too large, or that the real one lacks, and can choose the wrong order.", "The moment on Ce is the spin alone, without the orbital moment, which opposes the spin and is usually larger."], "caution": "Some of these results are doubtful; see the notes after them.", "structure": {"cell": {"a": 4.421, "b": 4.376, "c": 9.804, "beta": 91.01}, "sites": [["Ce", "2e", 0.2399, 0.25, 0.2392], ["Ni", "2e", 0.7934, 0.25, 0.0012], ["Sb", "2e", 0.2788, 0.25, 0.8708], ["Sb", "2e", 0.7507, 0.25, 0.4995]], "relaxed_in": "r²SCAN", "starting_structure": "a calculated one from the Materials Project"}, "values": {"magnetic_order": "ferrimagnetic", "kind_of_order_is_decided_in_this_method": true, "net_moment_μB_per_formula_unit": 0.02, "magnetisation_T": 0.003, "site_moments_μB": {"Ce": [0.93, -0.93]}, "spin_polarisation_at_fermi_level_percent": 0, "with_spin_orbit": {"sizes_of_spin_moments_μB": {"Ce": 0.9}}, "without_it_on_the_same_k_points": {"sizes_of_spin_moments_μB": {"Ce": 0.92}}, "list_of_orders_from_another_structure_or_filling": [{"order": "spins opposed in half of the Ce–Ce pairs at 4.38 Å, half at 5.56 Å and half at 5.99 Å", "energy_meV_per_magnetic_atom": -73}, {"order": "spins opposed in all of the Ce–Ce pairs at 4.38 Å, half at 5.56 Å and half at 5.99 Å", "energy_meV_per_magnetic_atom": -34}, {"order": "the ground state's order (spins opposed in none of the Ce–Ce pairs at 4.38 Å, all at 5.56 Å and all at 5.99 Å)", "energy_meV_per_magnetic_atom": -12.7}, {"order": "spins opposed in none of the Ce–Ce pairs at 4.38 Å, none at 5.56 Å and all at 5.99 Å", "energy_meV_per_magnetic_atom": -6.2}, {"order": "parallel spins", "energy_meV_per_magnetic_atom": 0}]}, "measured": ["The measured magnetic order of its Ce atoms is ferromagnetic, at low temperature, for the crystal whose published structure has space group P4/nmm (quoted by Datta et al., arXiv:2204.11078, 2022).", "A real order can be non-collinear, or repeat over a longer distance than any of the few arrangements that are calculated."], "ground_state": {"method": "r²SCAN", "program": "dft", "energy_above_hull_meV_per_atom": 25}, "notes_on_the_results": {"notes": ["By their coarse meshes of k-points, the list's energies can be several meV off.", "The crystal's relaxation began in space group P4/nmm with 8 atoms in the primitive cell, and didn't keep that symmetry.", "Spins are parallel out to 4.42 Å, and opposed in all of the Ce–Ce pairs at 5.56 Å and in all at 5.70 Å.", "This is the lowest state found from seven collinear starts. The list's distances and energies, per Ce, are from rougher runs with fewer k-points, on the structure to which parallel spins first relaxed. With the two compared states relaxed and with the full k-points, this state lies 14.4 meV per Ce below parallel spins. The order that is lowest in the list ends 7.0 meV per Ce above this one. The list leaves out further states, from −5.7 up.", "Parallel spins gain 69 meV per Ce by a distortion that changes the crystal's symmetry, to which an opposed order led, and the comparison allows for that. Much of that gain may come from another filling of the f orbitals, and not from the atoms' moves.", "The list is from before parallel spins gained 69 meV per Ce, so its differences hold much of that gain, and aren't couplings of the spins."]}}